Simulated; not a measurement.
{"formula": "Sn2TeSe", "space_group": "R-3m", "property": "band gap", "method": {"name": "HSE06, without phonons or spin–orbit coupling, but for the values that name the coupling", "program": "dft", "known_error": "In our tests HSE06 closed several narrow gaps, of up to 0.3 eV, and an optical one of 0.75 eV. A zero can also be false where the real crystal has a lower symmetry."}, "notes": ["The calculation keeps the crystal's symmetry, so it could miss a gap that needs orbitals or charges to order, or atoms to pair.", "The change that spin–orbit coupling makes to the gap is from HSE06 made self-consistent with it.", "A gap that the coupling opens usually lies between inverted bands.", "The remaining notes are on the crystal's structure and ground state.", "The ground state's two gaps alone don't show whether spin–orbit coupling has inverted the bands."], "caution": "The crystal's structure or ground state is in some doubt; see the notes after the results.", "values": {"band_gap_eV": 0.0, "band_gap_with_spin_orbit_eV": 0.11}, "structure": {"cell": {"a": 4.359, "c": 21.273}, "sites": [["Sn", "6c", 0, 0, 0.2445], ["Te", "3a", 0, 0, 0], ["Se", "3b", 0, 0, 0.5]], "relaxed_in": "r²SCAN+rVV10", "starting_structure": "a calculated one from the Alexandria database"}, "ground_state": {"method": "r²SCAN+rVV10", "program": "dft", "energy_above_hull_meV_per_atom": 31, "band_gap_eV": 0.0, "band_gap_with_spin_orbit_eV": 0.12, "magnetic_order": "none"}, "notes_on_the_results": {"notes": ["The valence and conduction bands overlap, by at least 0.03 eV.", "The remaining notes are on the crystal's structure and ground state.", "The ground state's bands, in r²SCAN+rVV10, touch or overlap only slightly, and that functional can close a real gap."]}, "run_times": {"this_property": ["HSE06 single point with band energies (4 atoms, 108 k-points, bands at 5 k-points): 18 s on 16 vCPUs (AMD EPYC).", "HSE06+SOC single point with band energies, 4 runs (4 atoms, 108 k-points): from 89 s (bands at 3 k-points) to 2.5 min (bands at 15 k-points) on 16 vCPUs (AMD EPYC), summing to 7.8 min.", "Together these used 2.2 vCPU-hours."]}}